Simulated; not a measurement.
{"formula": "Ca3TeO6", "space_group": "P2_1/c", "property": "spin–orbit splittings at the band edges", "method": {"name": "r²SCAN with spin–orbit coupling", "program": "dft", "known_error": "In our tests on 11 semiconductors with no atom heavier than tellurium, r²SCAN's split-off energies were typically 5% under the measured ones (in Carrier and Wei, arXiv:cond-mat/0403409), while its gaps are usually too narrow, and its spin splittings have had only one test against measurement (Sakano et al., arXiv:1205.3005)."}, "notes": ["The bands, and so the gap, were made self-consistent with spin–orbit coupling, with no atom moved.", "The crystal has an inversion, which with time reversal keeps every level twofold, so no band's spins are split.", "Coordinates of k are in the reciprocal axes of the conventional cell.", "The remaining notes are on the crystal's structure and ground state.", "The gap in r²SCAN is typically 20 to 30% too narrow, by our tests."], "structure": {"cell": {"a": 5.565, "b": 5.812, "c": 9.742, "beta": 124.55}, "sites": [["Ca", "2a", 0, 0, 0], ["Ca", "4e", 0.2287, 0.055, 0.745], ["Te", "2d", 0.5, 0, 0.5], ["O", "4e", 0.1689, 0.1784, 0.4505], ["O", "4e", 0.2599, 0.7258, 0.43], ["O", "4e", 0.3885, 0.0542, 0.2753]], "relaxed_in": "r²SCAN", "starting_structure": "a calculated one from the Materials Project"}, "values": {"r²SCAN_gap_without_the_coupling_eV": 4.35, "r²SCAN_gap_with_the_coupling_eV": 4.35, "valence_top_at": "zone-boundary point k = (0.5, 0, 0)", "conduction_bottom_at": "Γ", "valence_spin_splitting_meV": 0, "valence_spin_splitting_coefficient_α_eV_Å": 0, "conduction_spin_splitting_meV": 0, "conduction_spin_splitting_coefficient_α_eV_Å": 0}, "ground_state": {"method": "r²SCAN", "program": "dft", "energy_above_hull_meV_per_atom": 0, "magnetic_order": "none"}, "notes_on_the_results": {"notes": ["Without the coupling, neither edge is a threefold level that lies clear of the other bands, so no split-off energy is given."]}, "run_times": {"this_property": ["r²SCAN+SOC single point with band energies (20 atoms, 36 k-points, with a search for the band edges): 9.8 min on 16 vCPUs (AMD EPYC)."]}}